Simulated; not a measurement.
{"formula": "Np2O5Cl4", "space_group": "P-1", "property": "refractive index and optical absorption", "method": {"name": "r²SCAN+rVV10 by independent particles, moved to HSE06's gap, without excitons, local fields, phonons or spin–orbit coupling", "program": "dft", "known_error": "In our tests on 54 crystals with direct gaps over 1.2 eV, it missed the refractive index measured below the gap by 3% on average, while Abbe numbers were about a quarter too high, and absorption near the edge was often only half the measured."}, "notes": ["The onsets share the error of HSE06's gap. In our three tests on gaps that end in an empty f level, HSE06 without spin–orbit coupling lay 0 to 1.1 eV above the measured optical gap.", "Coordinates of k are in the reciprocal axes of the conventional cell.", "The remaining notes are on the crystal's structure and ground state.", "Where empty 5f levels set the gap, that in r²SCAN+rVV10 can be far narrower than a hybrid functional's, and we haven't tested it against measurement.", "With spin–orbit coupling a gap in r²SCAN+rVV10 is usually too narrow, so it needn't be nearer the real one than the gap without."], "caution": "Some of these results are doubtful; see the notes after them.", "structure": {"cell": {"a": 5.128, "b": 6.628, "c": 7.659, "alpha": 71.84, "beta": 77.55, "gamma": 85.03}, "sites": [["Np", "2i", 0.091, 0.8927, 0.2639], ["O", "1a", 0, 0, 0], ["O", "2i", 0.194, 0.2585, 0.6407], ["O", "2i", 0.3741, 0.047, 0.191], ["Cl", "2i", 0.1864, 0.792, 0.616], ["Cl", "2i", 0.3479, 0.5813, 0.1893]], "relaxed_in": "r²SCAN+rVV10", "starting_structure": "a calculated one from the Alexandria database"}, "values": {"refractive_index_at_long_wavelengths": 2.13, "electronic_permittivity": 4.55, "refractive_index_at_589_nm": 2.48, "refractive_index_at_589_nm_by_polarisation": {"at 35° from a": 2.01, "at 13° from c": 2.55, "at 46° from b": 2.8}, "birefringence_at_long_wavelengths": 0.303, "birefringence_at_589_nm": 0.788, "abbe_number": null, "onset_of_direct_absorption_at_1_per_μm_eV": 2.28, "onset_above_band_gap_eV": 0.07, "onset_of_direct_absorption_at_10_per_μm_eV": 2.41, "direct_absorption_at_589_nm_per_μm": 0, "efficiency_of_an_ideal_solar_cell_0.5_μm_thick_by_direct_absorption_percent": 16.2}, "ground_state": {"method": "r²SCAN+rVV10", "program": "dft", "energy_above_hull_meV_per_atom": 104, "magnetic_order": "none"}, "notes_on_the_results": {"notes": ["Every transition is moved up by 1.22 eV, which makes the least direct gap 2.27 eV, as in HSE06. The band gap in HSE06 is 2.22 eV, and without phonons nothing is absorbed between the two.", "The transition across r²SCAN+rVV10's least direct gap, at the zone-boundary point k = (0.5, 0, 0.5), is weak: its Kane energy 2|p|²/m is 0.04 eV, as a mean over polarisations. No transition at that point up to 3.0 eV higher has a mean Kane energy of 1 eV.", "Some polarisation reaches 1 per μm at 2.27 eV, and at 2.54 eV all of them do, a spread of 0.27 eV. The first polarisation lies at 49° from c and the last at 34° from a, 84° apart.", "Up to 9 eV, the mean ε₂, smoothed by 0.1 eV, has peaks of 4.7 at 3.1 eV, 2.9 at 4.9 eV, 2.5 at 6.8 eV and 2.9 at 8.3 eV.", "The mean index rises by 0.2343 from 656 to 486 nm, for an Abbe number of 6.3, which doesn't count, since the crystal absorbs at or near those wavelengths.", "Sunlight (AM1.5G) offers 10.3 mA/cm² above the band gap of 2.22 eV, of which a film 500 nm thick on a mirror, with no reflection at its front, absorbs 9.2 by direct transitions. With only the radiative loss of a perfect absorber with that gap, a film's efficiency would be 16.2%. That is as uncertain as the absorption near the edge.", "The shift exceeds the gap that it corrects, so the strength of the absorption near the edge is uncertain. Local fields would lower the index and the absorption most for light polarised perpendicular to its chains. With an empty 5f shell, the real absorption can begin far under HSE06's gap. UO₃'s begins about 1 eV under it (Wei et al., Chem. Sci. 16, 6744, 2025), and uranyl salts absorb from 2.5 eV (Skrodzki et al., Sci. Rep. 8, 11629, 2018), though our HSE06 gives UO₂F₂ a gap of 5.0 eV. If p, d or f levels of Np form a band edge, spin–orbit coupling mixes them, which can brighten a weak or forbidden transition, though not one that parity forbids, and can shrink the spread between polarisations. r²SCAN+rVV10 misplaces the f levels of Np, so the transitions from or to them are unreliable.", "Spin–orbit coupling, which is left out, narrows the least direct gap by 0.51 eV, and may move the onsets by as much. The absorption at 589 nm could then be much stronger. A solar cell's efficiency could be far from this one.", "The remaining notes are on the crystal's structure and ground state.", "The crystal's relaxation moved far from the starting structure."]}, "run_times": {"this_property": ["HSE06 single point with band energies (11 atoms, 72 k-points, bands at 4 k-points): 4.2 min on 16 vCPUs (Intel Xeon).", "r²SCAN+rVV10 single point with independent-particle optics, 2 runs (11 atoms, 90 k-points): 20 s (1 k-point for the optics, 41 empty bands) and 81 s (70 empty bands, k·p interpolation between the k-points) on 16 vCPUs (Intel Xeon).", "Together these used 94 vCPU-minutes."]}}